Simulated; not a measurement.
{"film": "phosphosilicate glass with one P to eight Si", "guest": "Fe", "charge": "0", "method": "Plane-wave PAW DFT in our DFT code, at Γ, in fixed periodic cells with one added atom of the guest. Many starts were proposed by a learned potential, and r²SCAN found every structure here, with a cutoff of 330 eV, coarse grids and a held total spin. Energies are single points at those structures, with a free spin and the program's search for lower electronic states, in r²SCAN, r²SCAN+rVV10 and PBEsol at 570 eV, and in HSE06 and DD-PBE0 at 510 eV. (The cutoffs are smooth, and the program's warnings quote their upper ends, 10% higher.) Another method may prefer another site, spin or path than r²SCAN's. DD-PBE0 is PBE0 with 1/ε∞ of exact exchange, here 0.46. A full shell with a wide gap was tested for a magnetic state only in r²SCAN. There is no spin–orbit coupling, and no thermal or zero-point term. A cell's highest filled and lowest empty Kohn–Sham levels are given where they lie at the guest, shifted for its images, which can put them outside the gap.", "cells": "The film is modelled by 5 periodic cells, with no surface, which were chosen from 12 for a low energy and a wide gap. Each was built from chosen groups, with no dangling bond, by Wooten, Winer and Weaire's bond switching on our own rough springs, at a chosen 2.2 g/cm³, so its chemistry is assumed, and a deposited film has more defects. The learned potential PET-MAD-S 1.6 then relaxed each, with or without a brief anneal, and kept whichever of 50 or more local disturbances lowered it, and r²SCAN+rVV10 relaxed it to zero stress. This record uses 3 of them.", "check_against_measurements": "This film and charge haven't been checked. In the method's main check, which it missed, singly charged ions' barriers in SiO₂ and As₂Se₃ were about a quarter too low. Six looser comparisons were from 56% too low to 31% too high, and four disputed or doubtful measurements were missed by factors of 2 to 9.", "known_errors": "Cells' barriers scatter by a median 21% of their mean. A missed chain leaves a barrier too high, and a missed site too low. Searched twice as hard from another seed, 11 barriers under 2.8 eV moved by a mean of 7% (37% at worst). Higher ones are usually too high: 11 moved by a mean of 12% (39% at worst), mostly downwards. The RPA, at r²SCAN's structures, differed from 113 full shells' barriers by a mean of 4%, and VASP's r²SCAN from 14 barriers by 1%. In cells four times as large, 9 barriers at charge +1 moved by a mean of 1.4%, and 3 other saddles weren't found again. Real films have rarer and deeper traps, and other defects, than a few small cells do.", "film_alone": {"atoms_in_a_cell": {"Si": 32, "P": 4, "O": 74}, "density_g_per_cm3": 2.31, "r²SCAN_permittivity_at_Γ_as_a_median_of_three_cells": {"static": 4.0, "optical": 2.19}, "gap_at_Γ_eV": {"r²SCAN": 6.0, "r²SCAN+rVV10": 5.88, "PBEsol": 5.3, "HSE06": 7.1, "DD-PBE0": 10.04}}, "definitions": "A cell's barrier is the highest top on the lowest chain of hops found that takes the guest from its lowest site to a site at least 10 Å away, and counts from the lowest site. The search, in r²SCAN, pulled the guest from the low sites in many directions, ran elastic bands between some of them, converged the saddles that mattered, and relaxed to both sides of each. The other methods were run only at the first site and r²SCAN's one or two highest tops, so they can miss their own highest. It's that atom's own barrier, with no field and no other defect. The charge is the whole cell's, and the barrier has no correction for its images. The film's strain energy is that of its atoms as they stand, with the guest taken away, over the untouched film. Its lasting change compares the last site with the first, each emptied and relaxed. Two of the film's atoms count as bonded up to 0.33 Å over their covalent radii's sum, unless both are Si, Ge, B or P and they share two or more N, O or C neighbours. A bond is listed as broken or made only if their distance also changes by over 0.5 Å, and a metal's contacts with metals, Si or Ge aren't listed.", "this_charge's_mean_energy_over_the_stablest_at_mid-gap_eV": {"r²SCAN": 0.0, "HSE06": 0.29}, "mean_barrier_eV": {"r²SCAN": 3.0, "r²SCAN+rVV10": 2.98, "PBEsol": 2.7, "HSE06": 3.31, "DD-PBE0": 3.75}, "methods_spread_percent_of_r²SCAN's": 35, "methods_agree_on_the_cells'_order": true, "rates": {"about": "log₁₀ of the rate a second of such a move, from each method's mean barrier, with an assumed prefactor of 10¹³ a second, no field, and the film and the charge unchanged. An error of 0.2 eV is 1.5 powers of ten at 400 °C.", "100 °C": {"r²SCAN": -27.5, "r²SCAN+rVV10": -27.2, "PBEsol": -23.5, "HSE06": -31.7, "DD-PBE0": -37.6, "r²SCAN's_slowest_and_fastest_cells": [-35.8, -17.7]}, "400 °C": {"r²SCAN": -9.5, "r²SCAN+rVV10": -9.3, "PBEsol": -7.2, "HSE06": -11.8, "DD-PBE0": -15.1, "r²SCAN's_slowest_and_fastest_cells": [-14.0, -4.0]}}, "by_cell": {"cell 1": {"search": "11 paths that a learned potential proposed, 209 pulls (24 of them drawing together atoms of the film that had lost a bond) and 11 bands met 159 sites and 35 converged saddles, in 12,905 force calls, of which the last 7,658 gained little or nothing.", "barrier_eV": {"r²SCAN": 3.61, "r²SCAN+rVV10": 3.58, "PBEsol": 3.35, "HSE06": 3.86, "DD-PBE0": 4.3}, "r²SCAN": {"lowest_site": {"film's_bonds_changed": {"broken": {"P–O": 1}}, "neighbours_Å": "O 1.82, O 1.91, O 2.27, O 2.31, O 2.53", "guest's_Bader_charge_e": 1.42, "cell's_moment_μB": 4.0, "guest's_Hirshfeld_moment_μB": 3.57, "highest_filled_level": {"over_the_film's_valence_edge_eV": 2.63, "share_on_the_guest": 0.92}, "lowest_empty_level": {"over_the_film's_valence_edge_eV": 4.63, "share_on_the_guest": 0.81}, "film's_strain_energy_eV": 6.63, "atoms_within_3.6_Å_of_the_guest_xyz": "O 1.80 -0.22 -0.09; O -1.40 1.26 0.30; O -0.13 -0.94 2.07; O -1.29 -1.52 -1.18; O -0.05 1.86 -1.71; P -0.97 2.61 -0.36; O 0.40 2.98 0.44; O 0.68 1.46 2.62; Si -0.15 0.23 3.21; Si 2.96 -0.90 -0.92; Si -2.16 -2.41 -0.07; Si -0.04 -2.58 2.03; O -0.66 -0.01 -3.22; O -1.16 -3.10 0.99; Si -1.65 -1.22 -2.77; O -3.10 -1.38 0.71; P -0.68 1.57 -3.11"}, "highest_top": {"distance_from_the_lowest_site_Å": 3.8, "film's_bonds_changed_since_then": {"made": {"P–O": 1}}, "neighbours_Å": "O 2.24, O 2.28, O 2.28, O 2.57", "guest's_Bader_charge_e": 0.39, "cell's_moment_μB": 4.0, "guest's_Hirshfeld_moment_μB": 3.39, "highest_filled_level": {"over_the_film's_valence_edge_eV": 4.82, "share_on_the_guest": 0.41}, "film's_strain_energy_eV": 0.26, "atoms_within_3.6_Å_of_the_guest_xyz": "O -0.82 1.43 1.51; O 1.53 1.58 0.61; O -1.69 -1.26 -0.88; O 0.84 -2.16 -1.12; Si 0.65 2.01 1.88; Si -0.72 -2.52 -1.40; O -2.88 0.72 0.06; O 2.86 -0.26 -0.79; Si -2.35 0.93 1.61; Si 2.85 1.28 -0.30; Si 2.44 -1.82 -1.03; P -3.11 -0.55 -0.82; O -2.55 -0.44 2.41"}, "hops": [{"top_eV": 0.85, "neighbours_at_the_top_Å": "O 1.89, O 2.08, O 2.13, P 2.31", "next_site_eV": 0.44, "neighbours_there_Å": "O 1.88, O 2.13, O 2.31, P 2.31", "guest_moves_Å": 3.7, "film's_largest_move_Å": 2.3, "lesser_sites_passed": 2}, {"top_eV": 3.58, "neighbours_at_the_top_Å": "O 2.13, O 2.36, P 2.42, O 2.54", "next_site_eV": 3.03, "neighbours_there_Å": "O 2.25, O 2.39, Si 2.98", "guest_moves_Å": 3.3, "film's_largest_move_Å": 2.3, "lesser_sites_passed": 1}, {"top_eV": 3.61, "neighbours_at_the_top_Å": "O 2.24, O 2.28, O 2.28, O 2.57", "next_site_eV": 2.33, "neighbours_there_Å": "O 2.16", "guest_moves_Å": 5.7, "film's_largest_move_Å": 0.6, "lesser_sites_passed": 2}, {"top_eV": 2.98, "neighbours_at_the_top_Å": "O 2.23, O 2.25", "next_site_eV": 1.67, "neighbours_there_Å": "O 1.85, O 2.02, Si 2.38", "guest_moves_Å": 5.2, "film's_largest_move_Å": 1.0}, {"top_eV": 2.44, "neighbours_at_the_top_Å": "O 2.04, O 2.50", "next_site_eV": 2.21, "neighbours_there_Å": "O 2.00", "guest_moves_Å": 2.6, "film's_largest_move_Å": 1.0, "lesser_sites_passed": 1}, {"top_eV": 3.13, "top_is": "the highest point of a pull or a band, as no saddle converged", "neighbours_at_the_top_Å": "O 2.27, Si 2.77", "next_site_eV": 2.45, "neighbours_there_Å": "O 2.09, O 2.22, O 2.35, Si 2.40", "guest_moves_Å": 2.8, "film's_largest_move_Å": 0.6}], "film's_bonds_changed_at_the_end": {"made": {"P–O": 1}}, "lasting_change_in_the_film_eV": 0.0}}, "cell 2": {"search": "10 paths that a learned potential proposed, 182 pulls (19 of them drawing together atoms of the film that had lost a bond) and 11 bands met 122 sites and 35 converged saddles, in 9,646 force calls, of which the last 3,888 gained little or nothing.", "barrier_eV": {"r²SCAN": 2.27, "r²SCAN+rVV10": 2.27, "PBEsol": 1.95, "HSE06": 2.72, "DD-PBE0": 3.21}, "r²SCAN": {"lowest_site": {"film's_bonds_changed": {"broken": {"P–O": 1}}, "neighbours_Å": "O 1.85, O 1.87, O 2.22", "guest's_Bader_charge_e": 1.38, "cell's_moment_μB": 4.0, "guest's_Hirshfeld_moment_μB": 3.58, "highest_filled_level": {"over_the_film's_valence_edge_eV": 2.72, "share_on_the_guest": 0.89}, "lowest_empty_level": {"over_the_film's_valence_edge_eV": 4.62, "share_on_the_guest": 0.79}, "film's_strain_energy_eV": 6.57, "atoms_within_3.6_Å_of_the_guest_xyz": "O 0.50 -1.25 1.27; O -1.80 0.24 -0.44; O 1.50 1.52 0.63; O 1.46 0.10 -2.27; O -1.55 -2.24 -0.61; O 1.03 -2.31 -1.46; Si 0.88 -0.72 2.70; P -2.72 -1.03 -0.51; O 0.35 0.84 2.93; Si 0.92 2.08 2.09; Si -0.53 -2.71 -1.78; Si 2.13 -1.40 -2.19; O -0.21 3.10 1.66; O -3.10 -1.30 1.09; Si 2.70 2.34 -0.17; Si 1.50 1.64 -2.81"}, "highest_top": {"distance_from_the_lowest_site_Å": 0.3, "film's_bonds_changed_since_then": "none", "neighbours_Å": "O 1.82, O 1.84, P 2.17, O 2.38", "guest's_Bader_charge_e": 1.16, "cell's_moment_μB": 4.0, "guest's_Hirshfeld_moment_μB": 3.02, "highest_filled_level": {"over_the_film's_valence_edge_eV": 2.37, "share_on_the_guest": 0.87}, "lowest_empty_level": {"over_the_film's_valence_edge_eV": 4.29, "share_on_the_guest": 0.29}, "film's_strain_energy_eV": 7.28, "atoms_within_3.6_Å_of_the_guest_xyz": "O 0.73 -1.21 1.14; O -1.21 0.15 -1.38; P -1.96 -0.86 -0.33; O 1.74 1.54 0.51; Si 1.13 -0.70 2.57; O -1.50 -2.32 -0.87; O 1.16 -2.24 -1.62; O 0.63 0.87 2.80; O 1.74 0.10 -2.54; Si 1.19 2.12 1.96; O -2.81 -1.37 1.02; Si -0.36 -2.72 -1.99; O 0.01 3.10 1.52; Si 2.32 -1.39 -2.36"}, "hops": [{"top_eV": 2.27, "neighbours_at_the_top_Å": "O 1.82, O 1.84, P 2.17, O 2.38", "next_site_eV": 1.03, "neighbours_there_Å": "O 1.86, O 1.94, O 2.19", "guest_moves_Å": 0.1, "film's_largest_move_Å": 1.3, "lesser_sites_passed": 1}, {"top_eV": 2.16, "neighbours_at_the_top_Å": "O 1.88, O 2.02", "next_site_eV": 1.54, "neighbours_there_Å": "O 1.99", "guest_moves_Å": 2.9, "film's_largest_move_Å": 1.5, "lesser_sites_passed": 4}, {"top_eV": 2.09, "neighbours_at_the_top_Å": "O 2.42", "next_site_eV": 1.87, "neighbours_there_Å": "O 2.18", "guest_moves_Å": 5.6, "film's_largest_move_Å": 0.1, "lesser_sites_passed": 2}, {"top_eV": 2.11, "neighbours_at_the_top_Å": "none (the nearest is O at 2.83)", "next_site_eV": 1.72, "neighbours_there_Å": "O 2.08", "guest_moves_Å": 4.6, "film's_largest_move_Å": 0.1, "lesser_sites_passed": 1}], "film's_bonds_changed_at_the_end": {"made": {"P–O": 1}}, "lasting_change_in_the_film_eV": 0.0}}, "cell 3": {"search": "7 paths that a learned potential proposed, 232 pulls (17 of them drawing together atoms of the film that had lost a bond) and 9 bands met 148 sites and 25 converged saddles, in 11,684 force calls, of which the last 7,140 gained little or nothing.", "barrier_eV": {"r²SCAN": 3.12, "r²SCAN+rVV10": 3.1, "PBEsol": 2.79, "HSE06": 3.35, "DD-PBE0": 3.73}, "r²SCAN": {"lowest_site": {"film's_bonds_changed": {"broken": {"P–O": 1}}, "neighbours_Å": "O 1.83, O 1.83, O 2.32", "guest's_Bader_charge_e": 1.39, "cell's_moment_μB": 4.0, "guest's_Hirshfeld_moment_μB": 3.59, "highest_filled_level": {"over_the_film's_valence_edge_eV": 2.44, "share_on_the_guest": 0.92}, "lowest_empty_level": {"over_the_film's_valence_edge_eV": 4.28, "share_on_the_guest": 0.8}, "film's_strain_energy_eV": 6.26, "atoms_within_3.6_Å_of_the_guest_xyz": "O 1.27 0.71 -1.12; O -1.29 -1.29 -0.15; O 0.00 2.01 1.17; O 0.17 -0.51 2.78; O 2.17 0.64 1.75; Si 1.58 2.15 1.64; P -1.34 -2.78 -0.66; O 0.23 -2.94 -1.21; Si 1.66 1.57 -2.38; O -2.37 -0.54 2.43; Si -0.90 3.31 0.67; Si 1.76 -0.28 3.05; O -0.70 3.37 -0.91"}, "highest_top": {"distance_from_the_lowest_site_Å": 1.3, "film's_bonds_changed_since_then": "none", "neighbours_Å": "O 1.87, O 2.19, O 2.23", "guest's_Bader_charge_e": 1.16, "cell's_moment_μB": 4.0, "guest's_Hirshfeld_moment_μB": 3.43, "highest_filled_level": {"over_the_film's_valence_edge_eV": 2.63, "share_on_the_guest": 0.23}, "lowest_empty_level": {"over_the_film's_valence_edge_eV": 4.13, "share_on_the_guest": 0.84}, "film's_strain_energy_eV": 6.14, "atoms_within_3.6_Å_of_the_guest_xyz": "O -0.39 0.33 -1.80; O 0.84 0.04 2.02; O -1.55 -0.09 1.61; P -0.08 -1.22 -1.97; O 0.65 2.68 0.43; Si -0.56 0.45 2.80; O 2.80 1.18 0.91; Si -2.48 -1.43 1.39; Si 2.48 0.28 2.22; O -1.59 -2.76 1.34; O -3.27 -1.17 0.03; O 1.07 -2.27 -2.42"}, "hops": [{"top_eV": 3.12, "neighbours_at_the_top_Å": "O 1.87, O 2.19, O 2.23", "next_site_eV": 2.14, "neighbours_there_Å": "O 1.87, O 2.25, P 2.27, O 2.35", "guest_moves_Å": 1.2, "film's_largest_move_Å": 2.1, "lesser_sites_passed": 3}, {"top_eV": 3.11, "neighbours_at_the_top_Å": "O 1.91, O 2.16, O 2.17", "next_site_eV": 1.99, "neighbours_there_Å": "O 1.91, O 2.21, O 2.35, Si 2.41", "guest_moves_Å": 2.6, "film's_largest_move_Å": 1.6}, {"top_eV": 2.94, "neighbours_at_the_top_Å": "O 2.13, O 2.41, Si 3.02", "next_site_eV": 1.69, "neighbours_there_Å": "O 1.99, O 2.13, Si 2.37", "guest_moves_Å": 3.8, "film's_largest_move_Å": 1.3, "lesser_sites_passed": 1}, {"top_eV": 1.92, "neighbours_at_the_top_Å": "O 2.23, O 2.37, Si 2.48", "next_site_eV": 1.11, "neighbours_there_Å": "O 1.88, O 2.03, Si 2.39, O 2.42", "guest_moves_Å": 2.3, "film's_largest_move_Å": 1.1, "lesser_sites_passed": 1}, {"top_eV": 2.63, "neighbours_at_the_top_Å": "O 2.06, O 2.36, O 2.40", "next_site_eV": 1.09, "neighbours_there_Å": "O 1.84, O 2.04, O 2.23, Si 2.40", "guest_moves_Å": 0.5, "film's_largest_move_Å": 2.5, "lesser_sites_passed": 1}, {"top_eV": 2.99, "neighbours_at_the_top_Å": "O 2.06, O 2.17, Si 2.20", "next_site_eV": 2.68, "neighbours_there_Å": "O 1.99, O 2.25, Si 2.32", "guest_moves_Å": 2.9, "film's_largest_move_Å": 1.1}], "film's_bonds_changed_at_the_end": {"made": {"P–O": 1}}, "lasting_change_in_the_film_eV": 0.0}}}, "run_times": ["further relaxations at one charge, in r²SCAN at the searches' cutoff, in our DFT code, 3 runs (111 atoms): 195 to 214 s each on one H100.", "a stretch of the search for hops, in r²SCAN at the searches' cutoff, in our DFT code, 6 runs (111 atoms): 1,312 to 2,642 s each on one H100.", "searches for saddles and their ends with a learned potential, and not DFT, 6 runs (111 atoms): 218 to 446 s each on one shared H100.", "saddles from proposed paths, in r²SCAN at the searches' cutoff, in our DFT code, 3 runs (111 atoms): 520 to 905 s each on one H100.", "bands that could complete a lower chain, in r²SCAN at the searches' cutoff, in our DFT code, 2 runs (111 atoms): 81 to 170 s each on one H100.", "single points in r²SCAN, with the search for lower states, in our DFT code, 9 runs (110 to 111 atoms): 311 to 1,388 s each on 8 vCPUs (AMD EPYC 9755).", "single points in r²SCAN, then r²SCAN+rVV10, then PBEsol, with the search for lower states, in our DFT code, 9 runs (111 atoms): 290 to 643 s each on 8 vCPUs (AMD EPYC 9755).", "single points in HSE06, then DD-PBE0, with the search for lower states, in our DFT code, 9 runs (111 atoms): 33 to 66 s each on one H100.", "relaxations of the film with the guest taken out, in r²SCAN at the searches' cutoff, in our DFT code, 3 runs (110 atoms): 195 to 411 s each on 4 vCPUs (AMD EPYC 9755)."]}